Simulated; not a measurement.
{"formula": "Mg2ZnF6", "space_group": "P-3m1", "property": "band gap under pressure", "method": {"name": "r²SCAN, from cells of slightly less and more volume with the shape and atoms relaxed, at 0 K", "program": "dft", "known_error": "In our tests of r²SCAN on nine mostly stiff crystals without moments, the gap's dE/d ln V was on average 1.0 eV from the measured one and its dE/dP 7 meV per GPa, though a soft crystal's error per GPa can be many times that."}, "notes": ["The remaining notes are on the crystal's structure and ground state.", "The gap of a halide in r²SCAN is typically 25 to 35% too narrow, by our tests."], "structure": {"cell": {"a": 8.958, "c": 4.358}, "sites": [["Mg", "6g", 0.3389, 0, 0], ["Zn", "1a", 0, 0, 0], ["Zn", "2d", "1/3", "2/3", 0.4975], ["F", "6i", 0.1155, 0.8845, 0.7831], ["F", "6i", 0.2225, 0.7775, 0.2415], ["F", "6i", 0.4454, 0.5546, 0.7607]], "relaxed_in": "r²SCAN", "starting_structure": "a calculated one from the Alexandria database"}, "values": {"gap_slope_with_pressure_meV_per_GPa": 40.0, "gap_slope_with_log_volume_eV": -2.93, "least_direct_gap_slope_with_log_volume_eV": -2.98, "hydrostatic_bulk_modulus_GPa": 73.4}, "ground_state": {"method": "r²SCAN", "program": "dft", "energy_above_hull_meV_per_atom": 72, "band_gap_eV": 6.22, "magnetic_order": "none"}, "notes_on_the_results": {"notes": ["With 2% less and more volume (steps of 0.02 in ln V), and the shape and atoms relaxed, the pressure changes by +1.53 and −1.40 GPa, which is a bulk modulus of 73.4 GPa. Each 1% of volume changes a by 0.18% and c by 0.64%.", "The r²SCAN gap changes by +58 meV when squeezed and by −59 meV when stretched, so dE/d ln V is −2.93 eV and dE/dP is 40.0 meV per GPa.", "The least direct gap changes by +59 meV when squeezed and by −60 meV when stretched, so its dE/d ln V is −2.98 eV and its dE/dP is 40.6 meV per GPa."]}, "run_times": {"this_property": ["r²SCAN relaxation in a fixed cell, 5 runs (27 atoms, 180 k-points): from 18 s (1 step) to 30 s (4 steps) on 16 vCPUs (Intel Xeon), summing to 2.0 min.", "r²SCAN single point with band energies, 3 runs (27 atoms, 36 k-points, bands at 25 k-points): 13 s each on 16 vCPUs (Intel Xeon), summing to 39 s.", "Together these used 43 vCPU-minutes."]}}